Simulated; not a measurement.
{"formula": "MgBi", "space_group": "C2/m", "property": "Bader charges", "method": {"name": "r²SCAN+rVV10, with Bader's analysis of the density", "program": "our DFT code", "known_error": "In our tests on over 100 crystals, our DFT code's and VASP's mean charges of an element differed by 0.01 e in the median, and by about 0.3 e at most, in perchlorates, where our DFT code's match a calculation with all the electrons."}, "notes": ["A Bader charge is not an oxidation state: in a salt it's usually smaller, and in an alloy it also counts how the atoms share the space.", "Our own script averages the atoms' charges, and gives any maximum of the density on a bond between two like atoms of a non-metal or metalloid to those atoms.", "Electrons between the atoms, as in an electride, count as an atom's unless the density has a maximum there.", "The values leave out spin–orbit coupling."], "structure": {"cell": {"a": 6.241, "b": 4.199, "c": 4.513, "beta": 114.49}, "sites": [["Mg", "2a", 0, 0, 0], ["Bi", "2d", 0, 0.5, 0.5]], "relaxed_in": "r²SCAN+rVV10", "starting_structure": "a calculated one from the Alexandria database"}, "values": {"mean_charges_e": {"Mg": 1.51, "Bi": -1.51}, "mean_basin_volumes_Å3": {"Mg": 8.0, "Bi": 45.9}}, "ground_state": {"method": "r²SCAN+rVV10", "program": "our DFT code", "energy_above_hull_meV_per_atom": 108, "magnetic_order": "none"}, "notes_on_the_results": {"notes": ["The remaining notes are on the crystal's structure and ground state.", "Another structure of this formula, one from Alexandria in space group P2_12_12_1, lies 36 meV per atom below the crystal."]}, "run_times": {"this_property": ["Our DFT code, r²SCAN+rVV10 single point with Bader charges (2 atoms, 3,872 k-points): 44 s on 4 vCPUs (Intel Xeon)."]}}